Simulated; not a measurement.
{"formula": "LiTc2Br8", "space_group": "P1", "property": "altermagnetism and spin splitting", "method": {"name": "r²SCAN+rVV10", "program": "dft", "known_error": "Its classing of a given order agreed with a second analysis for all 137 antiferromagnets in our tests, so it is as sure as the calculated order and structure."}, "notes": ["The remaining notes are on the crystal's structure and ground state.", "Without a U, the gap in r²SCAN+rVV10 of a compound with moments on an open d shell can be several times too narrow.", "r²SCAN+rVV10 can choose the wrong magnetic order, or give one to a crystal that really has none."], "caution": "The crystal's structure or ground state is in some doubt; see the notes after the results.", "values": {"is_altermagnet": false, "largest_spin_moment_within_a_sphere_μB": 1.82}, "structure": {"cell": {"a": 6.288, "b": 6.548, "c": 7.566, "alpha": 107.43, "beta": 89.35, "gamma": 99.48}, "sites": [["Li", "1a", 0, 0, 0], ["Tc", "1a", -0.0352, 0.9936, 0.4679], ["Tc", "1a", 0.4978, 1.0022, 0.7138], ["Br", "1a", 0.1152, 0.7687, 0.6547], ["Br", "1a", 0.0873, 0.747, 0.1789], ["Br", "1a", 0.3714, 0.2444, 1.0044], ["Br", "1a", 0.3492, 0.221, 0.5259], ["Br", "1a", 0.6034, 0.7669, 0.8842], ["Br", "1a", 0.6073, 0.7482, 0.4097], ["Br", "1a", 0.8572, 0.2505, 0.7743], ["Br", "1a", 0.8634, 0.2358, 0.3039]], "relaxed_in": "r²SCAN+rVV10", "starting_structure": "a calculated one from the Alexandria database"}, "ground_state": {"method": "r²SCAN+rVV10", "program": "dft", "energy_above_hull_meV_per_atom": 20, "magnetic_order": "antiferromagnetic"}, "notes_on_the_results": {"notes": ["In the calculated order, spins are parallel out to 6.29 Å, and opposed in all of the Tc1–Tc2 pairs at 6.47 Å and in none of the Tc1–Tc1 pairs at 6.55 Å. An element's sites are numbered as they come in the structure. The real crystal's pattern can be another.", "It isn't an altermagnet, since a translation takes one spin's atoms to the other's, which makes the two spins' bands the same at every k-point. None of the orders that were searched is one.", "The remaining notes are on the crystal's structure and ground state.", "The crystal's relaxation moved far from the starting structure."]}}